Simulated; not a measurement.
{"pair": "Rb–Y", "atomic_numbers": [37, 39], "series": ["Short-range repulsion between Rb and another atom", "Short-range repulsion between Y and another atom"], "about": "The energy of two neutral atoms as they're pushed together, over that of the separate atoms in the same method. It sets how an ion scatters and slows in plasma etching, sputtering and implantation. Each value is that of the lowest electronic state found with the nuclei at rest. A real collision can be too fast to stay in that state, and can eject electrons, and in a solid the neighbours change the last few eV.", "method": "All-electron calculations in PySCF, spin-unrestricted, with scalar relativity (spin-free X2C), Gaussian nuclei, density fitting and no spin–orbit coupling. The basis is Dyall's uncontracted all-electron triple-zeta one, to which we added even-tempered diffuse functions, and d and f functions in its gaps. It has no counterpoise correction. Of the functionals, r²SCAN is the main one, and only ωB97M-V has a term for dispersion.", "search": "At each distance r²SCAN searched the spins and the numbers of filled σ, π, δ and φ orbitals, in the like double-zeta basis, with real orbitals and the symmetry C2v. It moved one electron at a time, tried the neighbouring distances' configurations and orbitals, and tried opposite spins on the two atoms. The other methods ranked up to twelve of its configurations within 2 eV of its lowest, in that basis. Its own lowest few and each of theirs were then run in the triple-zeta basis, where each method gives its lowest. They all start from r²SCAN's orbitals, so they can miss a state that it puts higher or lacks, as where Hartree–Fock would part the two spins further, or slide into another of the same symmetry. No solution's stability was tested, so one may be a saddle point, and too high. For each free atom, up to eight within 2 eV were run in every method. A d-block atom was also run from every high-spin filling of its s and d orbitals, and of their hybrids. Under about 100 eV, Hartree–Fock then made a like search of its own for the pair, and gives the lower of its two results. MP2 and CCSD(T) weren't run on that search's states.", "correlated_methods": "CCSD(T) is unrestricted MP2 in the triple-zeta basis, plus the difference between CCSD(T) and MP2 in the double-zeta one, without its highest empty orbitals. For the pair it's the lowest over the configurations that are lowest in r²SCAN, ωB97M-V or MP2. A run with an amplitude over 0.6 has broken down, and isn't counted, for the pair or for an atom. CCSD(T) also needs the same Hartree–Fock determinant in both bases. So under 100 eV it isn't given where a jump in the difference between their MP2 correlation energies suggests otherwise, as at about 0.2% of points. MP2 and CCSD(T) correlate the outer 20 of the 76 electrons, and are given only at distances where a gap still lies between those and the rest. In MP2 tests of four heavy pairs that freeze shallow shells, that raised the repulsion by up to 4% at 20 to 110 eV, and by up to 16% at a few eV.", "formulas": "ZBL, Kr–C and Molière aren't calculations of this pair. They're the general screened Coulomb formulas that simulators of sputtering and implantation use, with the last two on Firsov's screening length, as in SDTrimSP's manual (Mutzke et al., report IPP 2019-02).", "numerical_checks": "A sample of 89 pairs was searched again, about twice as widely. Atoms with open d shells are the hardest to search, and there is one such atom in 39 of those pairs, and two in 14. Of the sample's 1845 distances, the second search was over 0.05 eV lower at 5 (at worst by 0.08 eV, for Mg–La at 2.2 Å, or 4% of its energy of 2.11 eV), and the first at 4 (at worst by 0.12 eV, for Br–Zr at 2 Å, or 7.1% of its energy of -1.67 eV). At 24 test geometries of 12 pairs, a much finer grid, exact integrals on the same density, and dropping fewer nearly dependent functions each moved r²SCAN's repulsion by at most 0.004 eV, and at most 0.7%.", "lab_check": "This sort of pair hasn't been checked against measurements, which we have only for pairs of noble gases. Pairs of noble gases missed our check against 26 curves of 14 pairs, which were fitted to the scattering of fast beams between 1954 and 1974, and mostly come from one review (Leonas, Sov. Phys. Usp. 15, 266 (1973)). At the middles of those curves, from 0.4 to 78 eV, r²SCAN's closest approach is off by a mean 5.4% (the mark was 5%, the signed mean is +3.7% and the worst 13%), CCSD(T)'s by 5.4% and the ZBL formula's by 9.7%. In its changes between pairs, of a mean 0.61 Å, r²SCAN is off by 21% (the mark was a third), with the right sign in 219 of the 222 over 0.1 Å.", "free_atoms_in_r²SCAN": {"Rb": {"spin": 1, "highest_filled_level_eV": -2.49}, "Y": {"spin": 1, "highest_filled_level_eV": -3.2}}, "energies_eV": [{"distance_Å": 0.3, "r²SCAN": 9113.2, "LDA": 9090.2, "PBE0": 9108.6, "ωB97M-V": 9114.4, "Hartree–Fock": 9129.2, "MP2": 9122.8, "CCSD(T)": 9124.6, "ZBL": 9152.0, "Kr–C": 8872.7, "Molière": 9327.5}, {"distance_Å": 0.35, "r²SCAN": 6090.5, "LDA": 6071.5, "PBE0": 6086.4, "ωB97M-V": 6091.5, "Hartree–Fock": 6103.3, "ZBL": 6153.1, "Kr–C": 5973.2, "Molière": 6556.5}, {"distance_Å": 0.4, "r²SCAN": 4246.4, "LDA": 4230.9, "PBE0": 4243.3, "ωB97M-V": 4247.6, "Hartree–Fock": 4257.4, "ZBL": 4280.3, "Kr–C": 4150.2, "Molière": 4755.1}, {"distance_Å": 0.45, "r²SCAN": 3097.4, "LDA": 3084.4, "PBE0": 3095.0, "ωB97M-V": 3098.7, "Hartree–Fock": 3108.1, "ZBL": 3060.1, "Kr–C": 2958.0, "Molière": 3526.7}, {"distance_Å": 0.5, "r²SCAN": 2259.9, "LDA": 2249.6, "PBE0": 2258.6, "ωB97M-V": 2261.5, "Hartree–Fock": 2269.8, "MP2": 2264.2, "CCSD(T)": 2265.8, "ZBL": 2237.0, "Kr–C": 2153.2, "Molière": 2659.0}, {"distance_Å": 0.6, "r²SCAN": 1217.5, "LDA": 1210.0, "PBE0": 1216.7, "ωB97M-V": 1218.9, "Hartree–Fock": 1224.0, "MP2": 1218.8, "CCSD(T)": 1220.0, "ZBL": 1259.4, "Kr–C": 1200.5, "Molière": 1565.1}, {"distance_Å": 0.7, "r²SCAN": 718.7, "LDA": 712.9, "PBE0": 718.4, "ωB97M-V": 720.2, "Hartree–Fock": 725.2, "MP2": 720.3, "CCSD(T)": 721.4, "ZBL": 747.2, "Kr–C": 705.5, "Molière": 951.2}, {"distance_Å": 0.8, "r²SCAN": 456.3, "LDA": 451.3, "PBE0": 456.2, "ωB97M-V": 457.8, "Hartree–Fock": 462.9, "MP2": 458.1, "CCSD(T)": 459.2, "ZBL": 460.9, "Kr–C": 431.0, "Molière": 590.9}, {"distance_Å": 0.9, "r²SCAN": 301.7, "LDA": 297.2, "PBE0": 301.6, "ωB97M-V": 303.0, "Hartree–Fock": 308.4, "MP2": 303.5, "CCSD(T)": 304.7, "ZBL": 293.1, "Kr–C": 271.1, "Molière": 373.1}, {"distance_Å": 1.0, "r²SCAN": 203.3, "LDA": 199.1, "PBE0": 203.1, "ωB97M-V": 204.6, "Hartree–Fock": 210.2, "MP2": 204.5, "CCSD(T)": 205.9, "ZBL": 191.1, "Kr–C": 174.2, "Molière": 238.6}, {"distance_Å": 1.1, "r²SCAN": 139.6, "LDA": 136.0, "PBE0": 139.5, "ωB97M-V": 140.8, "Hartree–Fock": 145.8, "MP2": 140.2, "CCSD(T)": 141.8, "ZBL": 127.3, "Kr–C": 113.9, "Molière": 154.1}, {"distance_Å": 1.2, "r²SCAN": 96.71, "LDA": 93.73, "PBE0": 96.73, "ωB97M-V": 97.85, "Hartree–Fock": 102.0, "MP2": 97.9, "CCSD(T)": 98.91, "ZBL": 86.45, "Kr–C": 75.35, "Molière": 100.4}, {"distance_Å": 1.3, "r²SCAN": 66.93, "LDA": 64.42, "PBE0": 66.96, "ωB97M-V": 67.91, "Hartree–Fock": 72.41, "MP2": 67.91, "CCSD(T)": 68.83, "ZBL": 59.74, "Kr–C": 50.37, "Molière": 65.84}, {"distance_Å": 1.4, "r²SCAN": 46.94, "LDA": 44.8, "PBE0": 46.99, "ωB97M-V": 47.8, "Hartree–Fock": 51.82, "MP2": 47.78, "CCSD(T)": 48.61, "ZBL": 41.94, "Kr–C": 33.94, "Molière": 43.44}, {"distance_Å": 1.5, "r²SCAN": 33.27, "LDA": 31.42, "PBE0": 33.36, "ωB97M-V": 34.05, "Hartree–Fock": 37.53, "MP2": 34.01, "CCSD(T)": 34.74, "ZBL": 29.88, "Kr–C": 23.02, "Molière": 28.81}, {"distance_Å": 1.6, "r²SCAN": 23.75, "LDA": 22.08, "PBE0": 23.73, "ωB97M-V": 24.39, "Hartree–Fock": 27.44, "MP2": 24.46, "CCSD(T)": 25.0, "ZBL": 21.57, "Kr–C": 15.69, "Molière": 19.19}, {"distance_Å": 1.8, "r²SCAN": 12.14, "LDA": 10.77, "PBE0": 12.09, "ωB97M-V": 12.63, "Hartree–Fock": 15.12, "MP2": 12.69, "CCSD(T)": 13.13, "ZBL": 11.64, "Kr–C": 7.39, "Molière": 8.612}, {"distance_Å": 2.0, "r²SCAN": 6.183, "LDA": 5.108, "PBE0": 6.123, "ωB97M-V": 6.521, "Hartree–Fock": 8.488, "MP2": 6.626, "CCSD(T)": 6.912, "ZBL": 6.539, "Kr–C": 3.528, "Molière": 3.913}, {"distance_Å": 2.2, "r²SCAN": 3.104, "LDA": 2.33, "PBE0": 3.117, "ωB97M-V": 3.386, "Hartree–Fock": 4.908, "MP2": 3.78, "CCSD(T)": 3.694, "ZBL": 3.788, "Kr–C": 1.702, "Molière": 1.796}, {"distance_Å": 2.4, "r²SCAN": 1.521, "LDA": 0.972, "PBE0": 1.595, "ωB97M-V": 1.796, "Hartree–Fock": 2.9, "MP2": 2.29, "CCSD(T)": 2.04, "ZBL": 2.248, "Kr–C": 0.828, "Molière": 0.831}, {"distance_Å": 2.6, "r²SCAN": 0.675, "LDA": 0.286, "PBE0": 0.787, "ωB97M-V": 0.976, "Hartree–Fock": 1.76, "MP2": 1.459, "CCSD(T)": 1.15, "ZBL": 1.359, "Kr–C": 0.406, "Molière": 0.387}, {"distance_Å": 2.8, "r²SCAN": 0.191, "LDA": -0.089, "PBE0": 0.324, "ωB97M-V": 0.53, "Hartree–Fock": 1.072, "MP2": 0.979, "CCSD(T)": 0.642, "ZBL": 0.833, "Kr–C": 0.2, "Molière": 0.182}, {"distance_Å": 3.0, "r²SCAN": -0.089, "LDA": -0.296, "PBE0": 0.053, "ωB97M-V": 0.283, "Hartree–Fock": 0.636, "MP2": 0.699, "CCSD(T)": 0.344, "ZBL": 0.516, "Kr–C": 0.099, "Molière": 0.086}, {"distance_Å": 3.25, "r²SCAN": -0.258, "LDA": -0.402, "PBE0": -0.112, "ωB97M-V": 0.141, "Hartree–Fock": 0.32, "MP2": 0.531, "CCSD(T)": 0.159, "ZBL": 0.287, "Kr–C": 0.041, "Molière": 0.034}], "closest_approach": {"about": "The turning point of a head-on collision with that energy in the centre-of-mass frame, by interpolating each method's energies.", "values": [{"energy_eV": 1, "distance_Å": {"r²SCAN": 2.509, "LDA": 2.394, "PBE0": 2.535, "ωB97M-V": 2.592, "Hartree–Fock": 2.827, "MP2": 2.788, "CCSD(T)": 2.649, "ZBL": 2.725, "Kr–C": 2.347, "Molière": 2.352}, "formulas'_errors_in_%_of_r²SCAN's_distance": {"ZBL": 8.6, "Kr–C": -6.4, "Molière": -6.3}, "of_the_methods_but_Hartree–Fock": {"spread_in_%_of_r²SCAN's_distance": 15.7, "against_ZBL": "they disagree on the sign"}}, {"energy_eV": 3, "distance_Å": {"r²SCAN": 2.21, "LDA": 2.137, "PBE0": 2.211, "ωB97M-V": 2.238, "Hartree–Fock": 2.387, "MP2": 2.29, "CCSD(T)": 2.269, "ZBL": 2.288, "Kr–C": 2.044, "Molière": 2.068}, "formulas'_errors_in_%_of_r²SCAN's_distance": {"ZBL": 3.6, "Kr–C": -7.5, "Molière": -6.4}, "of_the_methods_but_Hartree–Fock": {"spread_in_%_of_r²SCAN's_distance": 6.9, "against_ZBL": "they disagree on the sign"}}, {"energy_eV": 10, "distance_Å": {"r²SCAN": 1.858, "LDA": 1.82, "PBE0": 1.856, "ωB97M-V": 1.871, "Hartree–Fock": 1.942, "MP2": 1.872, "CCSD(T)": 1.885, "ZBL": 1.852, "Kr–C": 1.719, "Molière": 1.762}, "formulas'_errors_in_%_of_r²SCAN's_distance": {"ZBL": -0.3, "Kr–C": -7.5, "Molière": -5.1}, "of_the_methods_but_Hartree–Fock": {"spread_in_%_of_r²SCAN's_distance": 3.5, "against_ZBL": "they disagree on the sign"}}, {"energy_eV": 30, "distance_Å": {"r²SCAN": 1.531, "LDA": 1.513, "PBE0": 1.531, "ωB97M-V": 1.538, "Hartree–Fock": 1.571, "MP2": 1.538, "CCSD(T)": 1.544, "ZBL": 1.499, "Kr–C": 1.432, "Molière": 1.49}, "formulas'_errors_in_%_of_r²SCAN's_distance": {"ZBL": -2.1, "Kr–C": -6.5, "Molière": -2.6}, "of_the_methods_but_Hartree–Fock": {"spread_in_%_of_r²SCAN's_distance": 2.0, "against_ZBL": "all stop the atoms farther apart"}}, {"energy_eV": 100, "distance_Å": {"r²SCAN": 1.191, "LDA": 1.183, "PBE0": 1.191, "ωB97M-V": 1.194, "Hartree–Fock": 1.206, "MP2": 1.194, "CCSD(T)": 1.197, "ZBL": 1.162, "Kr–C": 1.131, "Molière": 1.201}, "formulas'_errors_in_%_of_r²SCAN's_distance": {"ZBL": -2.4, "Kr–C": -5.0, "Molière": 0.8}, "of_the_methods_but_Hartree–Fock": {"spread_in_%_of_r²SCAN's_distance": 1.2, "against_ZBL": "all stop the atoms farther apart"}}, {"energy_eV": 300, "distance_Å": {"r²SCAN": 0.901, "LDA": 0.898, "PBE0": 0.901, "ωB97M-V": 0.902, "Hartree–Fock": 0.907, "MP2": 0.903, "CCSD(T)": 0.904, "ZBL": 0.895, "Kr–C": 0.878, "Molière": 0.948}, "formulas'_errors_in_%_of_r²SCAN's_distance": {"ZBL": -0.7, "Kr–C": -2.6, "Molière": 5.2}, "of_the_methods_but_Hartree–Fock": {"spread_in_%_of_r²SCAN's_distance": 0.7, "against_ZBL": "all stop the atoms farther apart"}}, {"energy_eV": 1000, "distance_Å": {"r²SCAN": 0.636, "LDA": 0.634, "PBE0": 0.635, "ωB97M-V": 0.636, "Hartree–Fock": 0.637, "MP2": 0.636, "CCSD(T)": 0.636, "ZBL": 0.643, "Kr–C": 0.633, "Molière": 0.69}, "formulas'_errors_in_%_of_r²SCAN's_distance": {"ZBL": 1.2, "Kr–C": -0.3, "Molière": 8.5}, "of_the_methods_but_Hartree–Fock": {"spread_in_%_of_r²SCAN's_distance": 0.3, "against_ZBL": "all stop the atoms closer together"}}, {"energy_eV": 3000, "distance_Å": {"r²SCAN": 0.4551, "LDA": 0.4544, "PBE0": 0.455, "ωB97M-V": 0.4551, "Hartree–Fock": 0.4556, "ZBL": 0.4531, "Kr–C": 0.4478, "Molière": 0.4783}, "formulas'_errors_in_%_of_r²SCAN's_distance": {"ZBL": -0.4, "Kr–C": -1.6, "Molière": 5.1}, "of_the_methods_but_Hartree–Fock": {"spread_in_%_of_r²SCAN's_distance": 0.2, "against_ZBL": "all stop the atoms farther apart"}}]}, "momentum_transfer_cross_section": {"about": "The classical scattering integral of 1 − cos θ over the impact area, at that energy in the centre-of-mass frame, by our own quadrature. A calculated curve counts only where it's positive, so the pair's attraction is left out. The nuclear stopping is the energy that the moving atom loses to one at rest, integrated over the impact area, and so is that area times half its loss in a head-on collision. It's for the elements' mean masses, and leaves out electronic stopping.", "values": [{"energy_eV": 100, "area_Å²": {"r²SCAN": 5.21, "LDA": 5.14, "PBE0": 5.21, "ωB97M-V": 5.24, "Hartree–Fock": 5.39, "CCSD(T)": 5.27, "ZBL": 4.94, "Kr–C": 4.65, "Molière": 5.16}, "formulas'_errors_in_%_of_r²SCAN's_area": {"ZBL": -5.2, "Kr–C": -10.9, "Molière": -1.0}, "nuclear_stopping": {"Rb on Y": {"energy_in_the_laboratory_eV": 196, "eV_Å²": {"r²SCAN": 511.0, "ZBL": 484.0}}, "Y on Rb": {"energy_in_the_laboratory_eV": 204, "eV_Å²": {"r²SCAN": 532.0, "ZBL": 504.0}}}}, {"energy_eV": 300, "area_Å²": {"r²SCAN": 3.11, "LDA": 3.08, "PBE0": 3.11, "ωB97M-V": 3.12, "Hartree–Fock": 3.16, "CCSD(T)": 3.13, "ZBL": 3.0, "Kr–C": 2.88, "Molière": 3.33}, "formulas'_errors_in_%_of_r²SCAN's_area": {"ZBL": -3.5, "Kr–C": -7.3, "Molière": 6.9}, "nuclear_stopping": {"Rb on Y": {"energy_in_the_laboratory_eV": 588, "eV_Å²": {"r²SCAN": 915.0, "ZBL": 883.0}}, "Y on Rb": {"energy_in_the_laboratory_eV": 612, "eV_Å²": {"r²SCAN": 952.0, "ZBL": 919.0}}}}, {"energy_eV": 1000, "area_Å²": {"r²SCAN": 1.59, "LDA": 1.58, "PBE0": 1.59, "ωB97M-V": 1.59, "Hartree–Fock": 1.6, "CCSD(T)": 1.59, "ZBL": 1.61, "Kr–C": 1.56, "Molière": 1.85}, "formulas'_errors_in_%_of_r²SCAN's_area": {"ZBL": 1.3, "Kr–C": -1.8, "Molière": 16.3}, "nuclear_stopping": {"Rb on Y": {"energy_in_the_laboratory_eV": 1961, "eV_Å²": {"r²SCAN": 1560.0, "ZBL": 1580.0}}, "Y on Rb": {"energy_in_the_laboratory_eV": 2040, "eV_Å²": {"r²SCAN": 1620.0, "ZBL": 1640.0}}}}, {"energy_eV": 3000, "area_Å²": {"r²SCAN": 0.83, "LDA": 0.828, "PBE0": 0.83, "ωB97M-V": 0.831, "Hartree–Fock": 0.832, "ZBL": 0.835, "Kr–C": 0.814, "Molière": 0.952}, "formulas'_errors_in_%_of_r²SCAN's_area": {"ZBL": 0.5, "Kr–C": -2.0, "Molière": 14.7}, "nuclear_stopping": {"Rb on Y": {"energy_in_the_laboratory_eV": 5884, "eV_Å²": {"r²SCAN": 2440.0, "ZBL": 2460.0}}, "Y on Rb": {"energy_in_the_laboratory_eV": 6121, "eV_Å²": {"r²SCAN": 2540.0, "ZBL": 2550.0}}}}]}, "electronic_states": {"about": "In r²SCAN. The screening is the energy as a share of the bare nuclei's repulsion. The spin is the excess of electrons with one spin over those with the other, or 2S. Where S² is well over S(S + 1), the determinant mixes several spin states, and its spin needn't be the true ground state's. Other methods' spins are given where their lowest configuration's differs. A dipole is positive if the second atom's end is. The next configuration's energy is over the lowest's, and is given only where one that was run lies within 1 eV. It has to differ in its numbers of σ, π, δ or φ electrons, or of doubly filled orbitals.", "values": [{"distance_Å": 0.3, "screening": 0.132, "electrons": "30 σ, 32 π, 12 δ, 2 φ", "spin": 0, "S²": 1.0, "highest_filled_level_eV": -3.99, "dipole_D": -1.28, "spin_in_other_methods": {"LDA": 2, "PBE0": 2, "ωB97M-V": 2, "Hartree–Fock": 2, "MP2": 2, "CCSD(T)": 2}, "starts_tried": 22}, {"distance_Å": 0.35, "screening": 0.103, "electrons": "28 σ, 36 π, 12 δ", "spin": 0, "S²": 0.0, "highest_filled_level_eV": -6.16, "dipole_D": 0.41, "starts_tried": 8}, {"distance_Å": 0.4, "screening": 0.0817, "electrons": "28 σ, 36 π, 12 δ", "spin": 0, "S²": 0.0, "highest_filled_level_eV": -5.71, "dipole_D": 0.23, "starts_tried": 10}, {"distance_Å": 0.45, "screening": 0.0671, "electrons": "28 σ, 36 π, 12 δ", "spin": 0, "S²": 0.0, "highest_filled_level_eV": -5.21, "dipole_D": 0.06, "starts_tried": 10}, {"distance_Å": 0.5, "screening": 0.0544, "electrons": "31 σ, 33 π, 12 δ", "spin": 2, "S²": 2.0, "highest_filled_level_eV": -3.95, "dipole_D": -0.49, "next_configuration_eV": 0.17, "starts_tried": 13}, {"distance_Å": 0.6, "screening": 0.0352, "electrons": "32 σ, 32 π, 12 δ", "spin": 0, "S²": 0.0, "highest_filled_level_eV": -3.56, "dipole_D": -1.46, "spin_in_other_methods": {"Hartree–Fock": 2}, "next_configuration_eV": 0.13, "starts_tried": 12}, {"distance_Å": 0.7, "screening": 0.0242, "electrons": "32 σ, 32 π, 12 δ", "spin": 0, "S²": 0.0, "highest_filled_level_eV": -3.47, "dipole_D": -1.65, "spin_in_other_methods": {"Hartree–Fock": 2}, "next_configuration_eV": 0.32, "starts_tried": 11}, {"distance_Å": 0.8, "screening": 0.0176, "electrons": "32 σ, 32 π, 12 δ", "spin": 0, "S²": 0.0, "highest_filled_level_eV": -3.41, "dipole_D": -1.81, "spin_in_other_methods": {"Hartree–Fock": 2}, "next_configuration_eV": 0.09, "starts_tried": 11}, {"distance_Å": 0.9, "screening": 0.0131, "electrons": "31 σ, 33 π, 12 δ", "spin": 2, "S²": 2.01, "highest_filled_level_eV": -3.19, "dipole_D": -0.68, "spin_in_other_methods": {"LDA": 0, "MP2": 0, "CCSD(T)": 0}, "next_configuration_eV": 0.08, "starts_tried": 15}, {"distance_Å": 1.0, "screening": 0.00978, "electrons": "32 σ, 32 π, 12 δ", "spin": 0, "S²": 0.0, "highest_filled_level_eV": -3.42, "dipole_D": -0.77, "spin_in_other_methods": {"Hartree–Fock": 2}, "next_configuration_eV": 0.17, "starts_tried": 20}, {"distance_Å": 1.1, "screening": 0.00739, "electrons": "32 σ, 32 π, 12 δ", "spin": 0, "S²": 0.0, "highest_filled_level_eV": -3.44, "dipole_D": -0.42, "spin_in_other_methods": {"Hartree–Fock": 6}, "next_configuration_eV": 0.07, "starts_tried": 22}, {"distance_Å": 1.2, "screening": 0.00559, "electrons": "34 σ, 32 π, 10 δ", "spin": 0, "S²": 1.01, "highest_filled_level_eV": -3.73, "dipole_D": -0.55, "spin_in_other_methods": {"LDA": 2, "PBE0": 2, "ωB97M-V": 2, "Hartree–Fock": 6, "MP2": 2, "CCSD(T)": 2}, "next_configuration_eV": 0.35, "starts_tried": 23}, {"distance_Å": 1.3, "screening": 0.00419, "electrons": "34 σ, 32 π, 10 δ", "spin": 0, "S²": 1.01, "highest_filled_level_eV": -3.53, "dipole_D": -0.22, "spin_in_other_methods": {"LDA": 2, "PBE0": 2, "ωB97M-V": 2, "Hartree–Fock": 2, "MP2": 2, "CCSD(T)": 2}, "next_configuration_eV": 0.64, "starts_tried": 21}, {"distance_Å": 1.4, "screening": 0.00316, "electrons": "34 σ, 32 π, 10 δ", "spin": 0, "S²": 1.01, "highest_filled_level_eV": -2.9, "dipole_D": -0.11, "spin_in_other_methods": {"LDA": 2, "PBE0": 2, "ωB97M-V": 2, "Hartree–Fock": 2, "MP2": 2, "CCSD(T)": 2}, "next_configuration_eV": 0.43, "starts_tried": 18}, {"distance_Å": 1.5, "screening": 0.0024, "electrons": "34 σ, 32 π, 10 δ", "spin": 0, "S²": 1.01, "highest_filled_level_eV": -2.55, "dipole_D": -0.19, "spin_in_other_methods": {"LDA": 2, "PBE0": 2, "ωB97M-V": 2, "Hartree–Fock": 2, "MP2": 2, "CCSD(T)": 2}, "next_configuration_eV": 0.16, "starts_tried": 19}, {"distance_Å": 1.6, "screening": 0.00183, "electrons": "34 σ, 33 π, 9 δ", "spin": 2, "S²": 2.14, "highest_filled_level_eV": -2.66, "dipole_D": -0.84, "next_configuration_eV": 0.04, "starts_tried": 18}, {"distance_Å": 1.8, "screening": 0.00105, "electrons": "34 σ, 33 π, 9 δ", "spin": 2, "S²": 2.01, "highest_filled_level_eV": -2.53, "dipole_D": -1.65, "next_configuration_eV": 0.07, "starts_tried": 20}, {"distance_Å": 2.0, "screening": 0.000595, "electrons": "34 σ, 34 π, 8 δ", "spin": 2, "S²": 2.04, "highest_filled_level_eV": -2.53, "dipole_D": -2.76, "next_configuration_eV": 0.17, "starts_tried": 17}, {"distance_Å": 2.2, "screening": 0.000329, "electrons": "34 σ, 34 π, 8 δ", "spin": 2, "S²": 2.03, "highest_filled_level_eV": -2.64, "dipole_D": -3.49, "next_configuration_eV": 0.38, "starts_tried": 18}, {"distance_Å": 2.4, "screening": 0.000176, "electrons": "34 σ, 34 π, 8 δ", "spin": 2, "S²": 2.05, "highest_filled_level_eV": -2.74, "dipole_D": -4.34, "next_configuration_eV": 0.5, "starts_tried": 18}, {"distance_Å": 2.6, "screening": 8.44e-05, "electrons": "34 σ, 34 π, 8 δ", "spin": 2, "S²": 2.08, "highest_filled_level_eV": -2.74, "dipole_D": -5.02, "next_configuration_eV": 0.52, "starts_tried": 18}, {"distance_Å": 2.8, "screening": 2.58e-05, "electrons": "34 σ, 34 π, 8 δ", "spin": 2, "S²": 2.12, "highest_filled_level_eV": -2.64, "dipole_D": -5.49, "next_configuration_eV": 0.48, "starts_tried": 17}, {"distance_Å": 3.0, "screening": -1.28e-05, "electrons": "34 σ, 34 π, 8 δ", "spin": 2, "S²": 2.15, "highest_filled_level_eV": -2.51, "dipole_D": -5.86, "next_configuration_eV": 0.4, "starts_tried": 17}, {"distance_Å": 3.25, "screening": -4.04e-05, "electrons": "34 σ, 34 π, 8 δ", "spin": 2, "S²": 2.18, "highest_filled_level_eV": -2.34, "dipole_D": -6.3, "next_configuration_eV": 0.27, "starts_tried": 16}]}, "convergence_with_the_basis": [{"distance_Å": 0.45, "r²SCAN_eV": {"double_zeta": 3118.7, "triple_zeta": 3097.4, "quadruple_zeta": 3094.6}, "triple_over_quadruple_in_%": 0.1}, {"distance_Å": 0.9, "r²SCAN_eV": {"double_zeta": 302.6, "triple_zeta": 301.7, "quadruple_zeta": 300.6}, "triple_over_quadruple_in_%": 0.3}, {"distance_Å": 1.5, "r²SCAN_eV": {"double_zeta": 33.47, "triple_zeta": 33.27, "quadruple_zeta": 33.1}, "triple_over_quadruple_in_%": 0.5}, {"distance_Å": 2.2, "r²SCAN_eV": {"double_zeta": 3.092, "triple_zeta": 3.104, "quadruple_zeta": 3.084}, "triple_over_quadruple_in_%": 0.6}], "against_VASP": {"about": "How close VASP's PAW files can come. These are other runs than those above: r²SCAN without spin and with Fermi smearing of 0.3 eV, for the pair and its atoms, so that both codes treat spin and occupations alike. The values are free energies. VASP had its PBE-made files, a cubic box of 11 Å and the stated cutoff. Its error is against PySCF with all electrons, and includes those of its frozen cores, its overlapping spheres, its cutoff and its box, and that of PySCF's basis. The box's reached 3.5% in tests with Cs, at 3 eV. VASP's error is given as a percentage only where the all-electron repulsion is over 3 eV. A null is a run that didn't converge or finish, as VASP's may not where its spheres overlap far.", "values": [{"distance_Å": 1.0, "all_electrons_eV": 203.2, "VASP_eV": {"Rb_pv and Y_sv at 400 eV": 184.0, "Rb_sv and Y_sv at 400 eV": 112.2, "Rb_sv_GW and Y_sv_GW at 900 eV": 200.6}, "error_in_%": {"Rb_pv and Y_sv at 400 eV": -9.5, "Rb_sv and Y_sv at 400 eV": -44.8, "Rb_sv_GW and Y_sv_GW at 900 eV": -1.3}}, {"distance_Å": 1.1, "all_electrons_eV": 139.4, "VASP_eV": {"Rb_pv and Y_sv at 400 eV": 132.7, "Rb_sv and Y_sv at 400 eV": 66.06, "Rb_sv_GW and Y_sv_GW at 900 eV": 141.8}, "error_in_%": {"Rb_pv and Y_sv at 400 eV": -4.9, "Rb_sv and Y_sv at 400 eV": -52.6, "Rb_sv_GW and Y_sv_GW at 900 eV": 1.7}}, {"distance_Å": 1.2, "all_electrons_eV": 96.88, "VASP_eV": {"Rb_pv and Y_sv at 400 eV": 99.15, "Rb_sv and Y_sv at 400 eV": 50.62, "Rb_sv_GW and Y_sv_GW at 900 eV": 99.95}, "error_in_%": {"Rb_pv and Y_sv at 400 eV": 2.3, "Rb_sv and Y_sv at 400 eV": -47.8, "Rb_sv_GW and Y_sv_GW at 900 eV": 3.2}}, {"distance_Å": 1.3, "all_electrons_eV": 67.24, "VASP_eV": {"Rb_pv and Y_sv at 400 eV": 75.96, "Rb_sv and Y_sv at 400 eV": 53.08, "Rb_sv_GW and Y_sv_GW at 900 eV": 69.7}, "error_in_%": {"Rb_pv and Y_sv at 400 eV": 13.0, "Rb_sv and Y_sv at 400 eV": -21.1, "Rb_sv_GW and Y_sv_GW at 900 eV": 3.7}}, {"distance_Å": 1.4, "all_electrons_eV": 47.12, "VASP_eV": {"Rb_pv and Y_sv at 400 eV": 58.07, "Rb_sv and Y_sv at 400 eV": 48.77, "Rb_sv_GW and Y_sv_GW at 900 eV": 48.58}, "error_in_%": {"Rb_pv and Y_sv at 400 eV": 23.3, "Rb_sv and Y_sv at 400 eV": 3.5, "Rb_sv_GW and Y_sv_GW at 900 eV": 3.1}}, {"distance_Å": 1.5, "all_electrons_eV": 33.29, "VASP_eV": {"Rb_pv and Y_sv at 400 eV": 43.87, "Rb_sv and Y_sv at 400 eV": 36.86, "Rb_sv_GW and Y_sv_GW at 900 eV": 33.94}, "error_in_%": {"Rb_pv and Y_sv at 400 eV": 31.8, "Rb_sv and Y_sv at 400 eV": 10.7, "Rb_sv_GW and Y_sv_GW at 900 eV": 2.0}}, {"distance_Å": 1.6, "all_electrons_eV": 23.66, "VASP_eV": {"Rb_pv and Y_sv at 400 eV": 32.22, "Rb_sv and Y_sv at 400 eV": 26.31, "Rb_sv_GW and Y_sv_GW at 900 eV": 23.84}, "error_in_%": {"Rb_pv and Y_sv at 400 eV": 36.2, "Rb_sv and Y_sv at 400 eV": 11.2, "Rb_sv_GW and Y_sv_GW at 900 eV": 0.8}}, {"distance_Å": 1.8, "all_electrons_eV": 12.1, "VASP_eV": {"Rb_pv and Y_sv at 400 eV": 16.18, "Rb_sv and Y_sv at 400 eV": 12.91, "Rb_sv_GW and Y_sv_GW at 900 eV": 12.09}, "error_in_%": {"Rb_pv and Y_sv at 400 eV": 33.7, "Rb_sv and Y_sv at 400 eV": 6.7, "Rb_sv_GW and Y_sv_GW at 900 eV": -0.1}}, {"distance_Å": 2.0, "all_electrons_eV": 6.294, "VASP_eV": {"Rb_pv and Y_sv at 400 eV": 7.946, "Rb_sv and Y_sv at 400 eV": 6.534, "Rb_sv_GW and Y_sv_GW at 900 eV": 6.315}, "error_in_%": {"Rb_pv and Y_sv at 400 eV": 26.2, "Rb_sv and Y_sv at 400 eV": 3.8, "Rb_sv_GW and Y_sv_GW at 900 eV": 0.3}}, {"distance_Å": 2.2, "all_electrons_eV": 3.36, "VASP_eV": {"Rb_pv and Y_sv at 400 eV": 4.038, "Rb_sv and Y_sv at 400 eV": 3.479, "Rb_sv_GW and Y_sv_GW at 900 eV": 3.397}, "error_in_%": {"Rb_pv and Y_sv at 400 eV": 20.2, "Rb_sv and Y_sv at 400 eV": 3.5, "Rb_sv_GW and Y_sv_GW at 900 eV": 1.1}}]}, "run_times": ["a free atom's levels in PySCF, in r²SCAN and then Hartree–Fock, to choose its frozen core, 2 runs (1 atoms): 4 to 5 s each on 16 vCPUs (AMD EPYC).", "all-electron runs of a free atom in PySCF: a search of its configurations in r²SCAN, and then LDA, PBE0, ωB97M-V, Hartree–Fock, MP2 and CCSD(T), 2 runs (1 atoms): 30 to 101 s each on 16 vCPUs (AMD EPYC).", "all-electron runs of the pair at each distance in PySCF: a search of its configurations in r²SCAN, and then LDA, PBE0, ωB97M-V, Hartree–Fock, MP2 and CCSD(T) (2 atoms): 8,298 s on 32 vCPUs (AMD EPYC).", "a search of the pair's configurations, in all-electron Hartree–Fock in PySCF (2 atoms): 6,003 s on 16 vCPUs (AMD EPYC).", "all-electron runs of a free atom in PySCF, from each high-spin filling of its s and d orbitals: r²SCAN, LDA, PBE0, ωB97M-V, Hartree–Fock, MP2 and CCSD(T) (1 atoms): 120 s on 16 vCPUs (AMD EPYC).", "all-electron r²SCAN single points without spin in PySCF, of the pair and its atoms (2 atoms): 169 s on 16 vCPUs (AMD EPYC)."]}